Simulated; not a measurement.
{"material": "amorphous As₃₇Ge₃₁S₃₂", "nominal_atomic_percent": {"As": 37.0, "Ge": 31.0, "S": 32.0}, "how_its_cells_were_made": "A learned potential (a NEP) cooled 6 melts of about 100 atoms (starting temperature 1200 K) at 0.7 K/ps, under 0.3 GPa, and another, PET-MAD, annealed them. VASP, in r²SCAN+rVV10 without spin, then relaxed each glass's atoms and volume at 0 K. The melts were cooled under a load, which was chosen to bring six trial glasses near their measured densities. So fast a quench leaves more disorder than a real glass has, and the composition may really crystallise or unmix.", "cell": "Number 4 of 6. One cell's values scatter about the glass's.", "atoms_in_the_cell": {"As": 38, "Ge": 32, "S": 33}, "structure": {"method": "A learned potential's quench, last relaxed in r²SCAN+rVV10 by our DFT code.", "cubic_cell_side_angstrom": 13.681, "positions_angstrom": {"As": [[11.27, 8.82, 3.6], [9.76, 6.76, 11.75], [7.58, 13.21, 2.28], [1.02, 6.72, 3.21], [5.95, 1.16, 5.65], [11.79, 5.33, 12.16], [10.05, 7.38, 6.63], [2.31, 11.87, 9.27], [5.68, 11.98, 3.41], [13.5, 11.99, 8.96], [4.9, 11.44, 1.15], [8.62, 11.36, 10.42], [12.51, 8.99, 12.38], [9.55, 0.78, 4.57], [1.16, 3.01, 6.4], [12.94, 0.57, 8.2], [11.38, 5.1, 3.37], [1.91, 4.5, 8.15], [3.84, 1.2, 12.97], [6.29, 1.41, 12.95], [12.68, 4.7, 5.45], [2.69, 13.36, 7.3], [9.82, 12.29, 8.48], [12.66, 5.72, 9.89], [0.44, 10.94, 12.64], [6.06, 12.28, 8.73], [12.5, 7.06, 2.28], [9.76, 6.81, 4.2], [7.83, 11.95, 7.01], [7.38, 13.53, 10.38], [2.0, 6.76, 7.17], [9.13, 0.98, 8.99], [6.78, 12.7, 0.01], [3.8, 0.76, 1.72], [10.83, 7.42, 9.62], [10.71, 10.05, 0.12], [1.5, 1.48, 8.45], [8.46, 4.82, 10.81]], "Ge": [[10.74, 5.07, 6.95], [0.36, 5.34, 0.02], [2.44, 9.86, 7.82], [12.6, 12.38, 11.35], [2.71, 8.98, 13.58], [6.02, 9.31, 0.8], [12.72, 11.22, 0.99], [7.13, 5.0, 1.17], [8.15, 0.73, 6.68], [0.39, 0.44, 2.57], [7.66, 10.37, 4.03], [4.4, 3.98, 7.8], [0.21, 6.8, 5.52], [3.25, 3.57, 13.02], [4.58, 7.17, 6.37], [6.64, 5.51, 12.37], [11.47, 1.49, 13.35], [12.13, 8.41, 5.89], [6.32, 7.8, 11.36], [10.33, 11.83, 12.1], [7.56, 5.32, 4.82], [1.76, 8.91, 2.3], [2.91, 6.52, 10.72], [2.68, 2.82, 2.56], [4.94, 0.58, 7.78], [8.8, 2.08, 1.58], [4.78, 7.51, 3.18], [7.5, 6.29, 8.31], [10.02, 3.49, 12.34], [12.8, 0.1, 5.8], [12.97, 10.55, 6.81], [5.4, 3.58, 5.51]], "S": [[9.69, 0.03, 13.07], [6.98, 7.28, 6.1], [4.98, 2.33, 9.24], [7.52, 8.3, 9.56], [11.29, 4.16, 8.93], [4.53, 7.59, 0.69], [3.17, 3.5, 4.71], [4.51, 9.33, 7.29], [1.35, 10.39, 5.93], [8.77, 2.72, 3.78], [1.03, 0.0, 4.66], [5.05, 6.0, 8.6], [3.57, 9.48, 3.57], [3.34, 4.58, 1.36], [11.71, 11.88, 5.48], [7.28, 9.37, 12.67], [9.38, 4.49, 0.74], [4.56, 4.76, 11.62], [7.0, 8.47, 2.64], [8.8, 4.05, 6.54], [1.22, 3.74, 12.18], [11.69, 9.38, 10.27], [6.45, 2.66, 1.29], [13.0, 0.83, 11.7], [1.16, 8.23, 8.77], [8.99, 11.48, 2.4], [12.14, 13.31, 1.81], [11.54, 1.75, 5.01], [2.0, 13.09, 1.46], [0.01, 10.34, 2.83], [0.45, 2.67, 2.3], [4.2, 8.44, 11.01], [1.54, 7.14, 12.66]]}}, "density": {"method": "The volume that VASP's r²SCAN+rVV10 gave after the learned potential's quench.", "known_error": "It was about 4% under the measured density in 32 chalcogenide glasses and films.", "g_per_cm3": 4.04}, "thermal_conductivity": {"method": "Calculated by the harmonic theory of Allen and Feldman, in r²SCAN+rVV10 without spin, by our plane-wave PAW DFT code. That relaxed the cell's atoms again at its volume, to 0.003 eV/Å, and found its force constants by perturbation theory, at 300 eV and Γ. They were interpolated to 4×4×4 wavevectors. The long-ranged forces of the Born charges are left out in this cell, and the levels there are smeared by 0.05 eV. A mode's diffusivity sums its couplings to the others by the heat flux, and we gave that sum's delta function a Gaussian's standard deviation of 0.53 meV, which is four spacings of the lower half of the modes. The modes have Bose–Einstein statistics, and the structure is frozen at every temperature. Anharmonicity, the long free paths of sound waves, any electrons' heat and a film's interfaces are left out.", "known_error": "It usually reads low, and it failed its check on changes. For about 35 chalcogenide glasses and films at room temperature, it gave a median of about 0.75 of the measured value, and 0.6 to 1.15 for eight in ten. Most bulk selenides read about 0.7, as did Ge₂Sb₂Te₅, the best-measured film, while one laboratory's films and two Te-rich glasses mostly read high. It followed the changes among bulk Ge–Ga–Se glasses, but among like tellurides it did worse than assuming none. Other temperatures are unchecked, and many such glasses soften or crystallise below 600 K.", "at_300_k_w_per_m_k": 0.19, "along_x_y_and_z_at_300_k_w_per_m_k": [0.199, 0.205, 0.167], "by_temperature_w_per_m_k": {"100 K": 0.164, "150 K": 0.179, "200 K": 0.185, "250 K": 0.188, "300 K": 0.19, "400 K": 0.192, "500 K": 0.193, "600 K": 0.194}, "notes_on_the_results": {"cautions": ["Its response to a field was very uneven, or off by over 10% by the program's estimate, so it was run again without the field."]}}, "run_times": ["r²SCAN+rVV10 relaxation, perturbation theory with a field and Allen–Feldman sums in our DFT code (103 atoms): 633 s on 16 vCPUs (AMD EPYC).", "r²SCAN+rVV10 relaxation, perturbation theory and Allen–Feldman sums in our DFT code (103 atoms): 763 s on 16 vCPUs (Intel Xeon)."]}